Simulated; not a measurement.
{"formula": "Yb3P6O6N8", "space_group": "P-3", "property": "band gap", "method": {"name": "HSE06, without phonons or spin–orbit coupling, but for the values that name the coupling", "program": "dft", "known_error": "In our tests on two compounds of divalent ytterbium, HSE06's gap without spin–orbit coupling was 0.3 and 0.85 eV narrower than the measured one."}, "notes": ["The change that spin–orbit coupling makes to the gap is from HSE06 made self-consistent with it.", "HSE06 puts ytterbium's filled 4f levels too high, so a gap that starts from them is too narrow, and far too narrow with the coupling.", "The remaining notes are on the crystal's structure and ground state.", "r²SCAN binds trivalent Yb too weakly, by about 0.6 eV for each Yb atom beyond its usual error, and divalent YbCl₂ by 0.4, in our tests against measurement.", "r²SCAN puts ytterbium's filled 4f states too high, so the real gap may be much wider than r²SCAN's.", "The ground state's two gaps alone don't show whether spin–orbit coupling has inverted the bands."], "values": {"band_gap_eV": 3.15, "gap_type": "indirect, but nearly direct", "valence_top_at": "A", "conduction_bottom_at": "Γ", "least_direct_gap_eV": 3.17, "least_direct_gap_at": "Γ", "band_gap_with_spin_orbit_eV": 2.51, "gap_type_with_spin_orbit": "direct, or nearly so", "least_direct_gap_with_spin_orbit_eV": 2.51}, "structure": {"cell": {"a": 7.231, "c": 5.826}, "sites": [["Yb", "1a", 0, 0, 0], ["Yb", "2d", "1/3", "2/3", 0.1217], ["P", "6g", 0.1777, 0.3968, 0.6164], ["O", "6g", 0.0744, 0.3625, 0.8527], ["N", "2d", "1/3", "2/3", 0.5847], ["N", "6g", 0.0331, 0.333, 0.3883]], "relaxed_in": "r²SCAN", "starting_structure": "a guess, made by putting other elements into another crystal's structure, and relaxing or resizing it with learned potentials"}, "ground_state": {"method": "r²SCAN", "program": "dft", "energy_above_hull_meV_per_atom": 20, "band_gap_eV": 0.65, "band_gap_with_spin_orbit_eV": 0.14, "magnetic_order": "none"}, "run_times": {"this_property": ["HSE06 single point with band energies, 3 runs (23 atoms): from 99 s (24 k-points, bands at 1 k-point) to 1.9 min (80 k-points, bands at 3 k-points) on 16 vCPUs, summing to 5.3 min.", "HSE06+SOC single point (23 atoms, 36 k-points): 20 min on 16 vCPUs (AMD EPYC).", "Together these used 6.7 vCPU-hours."]}}